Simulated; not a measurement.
{"formula": "BaBe2CdH8", "space_group": "P-3m1", "property": "effective masses", "method": {"name": "r²SCAN without spin–orbit coupling or phonons, as the bare bands' conductivity masses, averaged over each edge's carriers at 300 K", "program": "The DFT code and BoltzTraP2 26.3.1", "known_error": "In our tests against HSE06 with spin–orbit coupling, r²SCAN's mean masses were 8% off for the electrons of 12 semiconductors and 13% off for the holes of nine, which were mostly too light."}, "notes": ["A carrier's mass is the harmonic mean over directions.", "The distance to the next band is the least at one k-point, among the states within 0.1 eV of the edge.", "Coordinates of k are in the reciprocal axes of the conventional cell.", "The remaining notes are on the crystal's structure and ground state.", "The gap in r²SCAN is typically 20 to 30% too narrow, by our tests."], "structure": {"cell": {"a": 4.905, "c": 7.23}, "sites": [["Ba", "1a", 0, 0, 0], ["Be", "2d", "1/3", "2/3", 0.2566], ["Cd", "1b", 0, 0, 0.5], ["H", "2d", "1/3", "2/3", 0.0561], ["H", "6i", 0.1724, 0.8276, 0.3166]], "relaxed_in": "r²SCAN", "starting_structure": "a calculated one from the Alexandria database"}, "values": {"electron_mass_mₑ": 0.87, "electron_masses_by_direction_mₑ": {"in the ab plane": 0.99, "along c": 0.7}, "electron_density_of_states_mass_mₑ": 3.2, "effective_density_of_conduction_states_at_300_K_per_cm3": 1.5e+20, "conduction_bottom_at": "near k = (0.18, 0, 0.44)", "distance_to_the_next_conduction_band_eV": 0.67, "hole_mass_mₑ": 2.2, "hole_masses_by_direction_mₑ": {"in the ab plane": 6.2, "along c": 0.96}, "hole_density_of_states_mass_mₑ": 8.7, "effective_density_of_valence_states_at_300_K_per_cm3": 6.4e+20, "valence_top_at": "near k = (0.11, 0.11, 0.5)", "distance_to_the_next_valence_band_eV": 0.0}, "ground_state": {"method": "r²SCAN", "program": "dft", "energy_above_hull_meV_per_atom": 84, "magnetic_order": "none"}, "run_times": {"this_property": ["r²SCAN single point with band energies, 2 runs (12 atoms, 72 k-points): 6 s (bands at 2 k-points) and 11 s (bands at 54 k-points) on 4 vCPUs (Intel Xeon).", "r²SCAN single point with band energies, 4 runs (12 atoms, 72 k-points): from 5 s (bands at 263 k-points) to 12 s (bands at 320 k-points) on 16 vCPUs, summing to 28 s.", "BoltzTraP2, band interpolation and Boltzmann transport (12 atoms, 3 bands, 535 irreducible k-points): 5 s on 4 vCPUs (AMD EPYC).", "Together these used 8.9 vCPU-minutes."]}}